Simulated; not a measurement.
{"material": "amorphous As₃₀Te₅₉Se₁₁", "nominal_atomic_percent": {"As": 30.0, "Se": 11.0, "Te": 59.0}, "how_its_cells_were_made": "A learned potential (a NEP) cooled 6 melts of about 100 atoms (starting temperature 1200 K) at 0.7 K/ps, under 0.3 GPa, and another, PET-MAD, annealed them. VASP, in r²SCAN+rVV10 without spin, then relaxed each glass's atoms and volume at 0 K. The melts were cooled under a load, which was chosen to bring six trial glasses near their measured densities. So fast a quench leaves more disorder than a real glass has, and the composition may really crystallise or unmix.", "cell": "Number 1 of 6. One cell's values scatter about the glass's.", "atoms_in_the_cell": {"As": 30, "Se": 11, "Te": 59}, "structure": {"method": "A learned potential's quench, last relaxed in r²SCAN+rVV10 by our DFT code.", "cubic_cell_side_angstrom": 14.989, "positions_angstrom": {"As": [[11.67, 13.99, 6.68], [13.28, 7.72, 2.2], [1.55, 5.16, 10.43], [0.08, 13.22, 5.96], [4.44, 12.5, 0.63], [7.29, 2.85, 9.93], [8.08, 9.75, 8.49], [2.0, 11.93, 6.91], [4.57, 10.09, 1.22], [9.75, 2.44, 9.57], [4.5, 13.57, 4.72], [0.49, 0.35, 7.23], [14.29, 11.96, 14.29], [11.1, 12.24, 12.66], [1.52, 8.66, 14.08], [7.01, 9.8, 0.83], [4.39, 0.17, 13.96], [10.75, 7.45, 2.58], [10.25, 7.29, 8.77], [0.85, 5.36, 3.7], [12.68, 10.35, 6.29], [6.38, 10.45, 6.82], [13.37, 12.39, 7.52], [12.34, 12.58, 2.82], [8.3, 10.43, 3.75], [4.64, 1.75, 12.04], [14.25, 6.78, 8.05], [6.69, 8.22, 9.91], [0.77, 1.63, 11.16], [14.73, 13.06, 10.56]], "Se": [[9.47, 3.05, 7.23], [13.49, 6.5, 0.08], [6.73, 0.86, 11.19], [12.08, 10.98, 14.48], [3.43, 13.92, 6.91], [10.61, 9.73, 3.4], [0.23, 3.28, 9.5], [1.64, 6.6, 8.41], [13.52, 5.97, 3.88], [3.91, 9.05, 14.12], [13.53, 7.2, 10.33]], "Te": [[5.2, 1.24, 4.86], [8.38, 4.62, 2.68], [4.34, 5.24, 14.37], [1.81, 14.61, 14.0], [12.61, 14.76, 4.32], [10.15, 14.95, 1.81], [2.1, 7.59, 4.51], [2.85, 11.08, 4.56], [4.36, 8.93, 7.56], [1.08, 1.6, 4.96], [8.48, 8.28, 11.89], [2.41, 13.6, 3.14], [9.48, 14.78, 9.39], [11.75, 4.06, 6.6], [7.88, 6.1, 8.83], [5.48, 12.62, 9.02], [11.53, 10.68, 10.56], [10.27, 2.49, 3.15], [14.9, 2.45, 1.83], [2.47, 1.5, 1.57], [14.23, 10.55, 10.98], [1.01, 4.15, 6.06], [6.08, 0.93, 2.23], [12.91, 14.1, 12.2], [10.5, 1.73, 13.07], [8.35, 14.41, 5.18], [9.48, 11.95, 5.67], [8.68, 0.2, 14.46], [10.01, 7.69, 0.08], [6.69, 4.73, 4.78], [10.2, 4.28, 14.11], [14.89, 9.12, 7.03], [14.2, 2.86, 14.07], [3.89, 6.83, 2.53], [6.58, 13.19, 2.04], [3.02, 0.45, 10.07], [1.7, 3.28, 12.98], [7.33, 7.19, 0.62], [10.85, 6.64, 6.27], [7.61, 4.74, 11.82], [7.96, 11.8, 10.11], [7.22, 8.51, 5.19], [3.6, 2.32, 8.09], [4.09, 4.51, 9.95], [11.84, 4.13, 1.41], [7.29, 0.1, 7.67], [0.78, 10.43, 0.86], [14.18, 13.69, 1.32], [13.89, 10.75, 4.0], [5.36, 12.87, 13.1], [4.19, 6.67, 12.03], [7.55, 10.49, 13.25], [4.36, 4.15, 3.38], [11.54, 5.62, 10.29], [1.96, 12.59, 11.96], [1.07, 6.46, 0.6], [6.39, 3.34, 13.93], [3.88, 10.47, 9.88], [12.98, 0.99, 7.83]]}}, "density": {"method": "The volume that VASP's r²SCAN+rVV10 gave after the learned potential's quench.", "known_error": "It was about 4% under the measured density in 32 chalcogenide glasses and films.", "g_per_cm3": 5.25}, "thermal_conductivity": {"method": "Calculated by the harmonic theory of Allen and Feldman, in r²SCAN+rVV10 without spin, by our plane-wave PAW DFT code. That relaxed the cell's atoms again at its volume, to 0.003 eV/Å, and found its force constants by perturbation theory, at 300 eV and Γ. They were interpolated to 4×4×4 wavevectors, with the long-ranged forces of the Born charges. A mode's diffusivity sums its couplings to the others by the heat flux, and we gave that sum's delta function a Gaussian's standard deviation of 0.29 meV, which is four spacings of the lower half of the modes. The modes have Bose–Einstein statistics, and the structure is frozen at every temperature. Anharmonicity, the long free paths of sound waves, any electrons' heat and a film's interfaces are left out.", "known_error": "It usually reads low, and it failed its check on changes. For about 35 chalcogenide glasses and films at room temperature, it gave a median of about 0.75 of the measured value, and 0.6 to 1.15 for eight in ten. Most bulk selenides read about 0.7, as did Ge₂Sb₂Te₅, the best-measured film, while one laboratory's films and two Te-rich glasses mostly read high. It followed the changes among bulk Ge–Ga–Se glasses, but among like tellurides it did worse than assuming none. Other temperatures are unchecked, and many such glasses soften or crystallise below 600 K.", "cautions": ["Some of these results are doubtful; see the notes after them."], "at_300_k_w_per_m_k": 0.117, "along_x_y_and_z_at_300_k_w_per_m_k": [0.114, 0.132, 0.105], "by_temperature_w_per_m_k": {"100 K": 0.111, "150 K": 0.115, "200 K": 0.116, "250 K": 0.117, "300 K": 0.117, "400 K": 0.118, "500 K": 0.118, "600 K": 0.118}, "notes_on_the_results": {"cautions": ["In this cell, some interpolated modes away from Γ are imaginary, and are left out."]}}, "dielectric_response": {"method": "Perturbation theory in r²SCAN+rVV10 by our DFT code, on one shifted k-point, with the ions' part from the harmonic modes at Γ. One soft mode can dominate that part in a cell.", "known_error": "These weren't checked against measurements, and defect levels in a quenched cell's gap can inflate them. In 99 chalcogenide cells the electronic constant was a median 6% above that of a method in VASP, and the static one 9%. In this cell, the program warned that the k-points may be too few for this response.", "electronic_dielectric_constant": 14.5, "static_dielectric_constant": 22.9, "mean_born_charges_e": {"As": 1.19, "Se": -1.38, "Te": -0.35}}, "run_times": ["r²SCAN+rVV10 relaxation, perturbation theory with a field and Allen–Feldman sums in our DFT code (100 atoms): 3,035 s on 16 vCPUs (AMD EPYC)."]}